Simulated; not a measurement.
{"formula": "CsRbKSb", "space_group": "P-3m1", "property": "refractive index and optical absorption", "method": {"name": "r²SCAN+rVV10 by independent particles, moved to HSE06's gap, without excitons, local fields, phonons or spin–orbit coupling", "program": "dft", "known_error": "In our tests on 54 crystals with direct gaps over 1.2 eV, it missed the refractive index measured below the gap by 3% on average, while Abbe numbers were about a quarter too high, and absorption near the edge was often only half the measured."}, "notes": ["If p, d or f levels of Sb form a band edge, spin–orbit coupling mixes them, which can brighten a weak or forbidden transition, though not one that parity forbids, and can shrink the spread between polarisations.", "The remaining notes are on the crystal's structure and ground state.", "Without spin–orbit coupling, a narrow gap in r²SCAN+rVV10 of a compound of Sb, Te, Hg or Tl can be too wide as well as too narrow."], "caution": "Some of these results are doubtful; see the notes after them.", "structure": {"cell": {"a": 6.154, "c": 11.565}, "sites": [["Cs", "2d", "1/3", "2/3", 0.0863], ["Rb", "2d", "1/3", "2/3", 0.4174], ["K", "2c", 0, 0, 0.2638], ["Sb", "2d", "1/3", "2/3", 0.7416]], "relaxed_in": "r²SCAN+rVV10", "starting_structure": "a calculated one from the Open Quantum Materials Database"}, "values": {"refractive_index_at_long_wavelengths": 2.53, "electronic_permittivity": 6.41, "refractive_index_at_589_nm": 2.76, "refractive_index_at_589_nm_by_polarisation": {"across c": 2.54, "along c": 3.23}, "birefringence_at_long_wavelengths": 0.104, "birefringence_at_589_nm": 0.697, "abbe_number": null, "onset_of_direct_absorption_at_1_per_μm_eV": 1.14, "onset_above_band_gap_eV": 0.31, "onset_of_direct_absorption_at_10_per_μm_eV": 1.79, "direct_absorption_at_589_nm_per_μm": 35, "efficiency_of_an_ideal_solar_cell_0.5_μm_thick_by_direct_absorption_percent": 21.6}, "ground_state": {"method": "r²SCAN+rVV10", "program": "dft", "energy_above_hull_meV_per_atom": 23, "magnetic_order": "none"}, "notes_on_the_results": {"notes": ["Every transition is moved up by 0.24 eV, which makes the least direct gap 0.94 eV, as in HSE06. The band gap in HSE06 is 0.83 eV, and without phonons nothing is absorbed between the two.", "The transition across r²SCAN+rVV10's least direct gap, at Γ, is forbidden or nearly so: its Kane energy 2|p|²/m is under 0.01 eV. The first transition at that point whose mean Kane energy is 1 eV or more lies 0.10 eV higher.", "Some polarisation reaches 1 per μm at 1.05 eV, and at 1.21 eV all of them do, a spread of 0.15 eV. By axis, it is first reached at 1.21 eV across c and 1.05 eV along c.", "Up to 8 eV, the mean ε₂, smoothed by 0.1 eV, has peaks of 7.8 at 2.1 eV, 7.7 at 3.2 eV, 7.3 at 3.7 eV and 2.6 at 6.7 eV.", "Light of 589 nm lies above the direct gap, so the index there is the real part of a complex one, which we haven't tested and which can change fast with the wavelength. The mean index doesn't rise from 656 nm to 486, where it is 3.15 and 1.89, so it has no Abbe number.", "Sunlight (AM1.5G) offers 52.8 mA/cm² above the band gap of 0.83 eV, of which a film 500 nm thick on a mirror, with no reflection at its front, absorbs 43.3 by direct transitions. With only the radiative loss of a perfect absorber with that gap, a film's efficiency would be 21.6%.", "Spin–orbit coupling, which is left out, narrows the least direct gap by 0.17 eV, and may move the onsets by as much.", "The onsets share the error of HSE06's gap. In our tests on 27 semiconductors to which it gave under 1 eV, HSE06 missed the measured gap by 0.2 eV on average.", "The remaining notes are on the crystal's structure and ground state.", "Another structure of this formula, one from Alexandria in space group F-43m, lies 21 meV per atom below the crystal."]}, "run_times": {"this_property": ["HSE06 single point with band energies (8 atoms, 75 k-points, bands at 5 k-points): 51 s on 16 vCPUs (Intel Xeon).", "r²SCAN+rVV10 single point with independent-particle optics (8 atoms, 108 k-points, 104 bands, k·p interpolation between the k-points): 50 s on 4 vCPUs (Intel Xeon).", "r²SCAN+rVV10 single point with independent-particle optics (8 atoms, 108 k-points, 1 k-point for the optics, 16 empty bands): 30 s on 4 vCPUs (Intel Xeon).", "Together these used 19 vCPU-minutes."]}}